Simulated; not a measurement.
{"formula": "La2HfRh3As4", "space_group": "P-4m2", "property": "plasma frequency and Fermi velocity", "method": {"name": "r²SCAN", "program": "The DFT code and BoltzTraP2 26.3.1", "known_error": "In our tests on 28 metals, its plasma frequencies missed the measured ones by 13% in the median and were mostly too high, most of all in the magnets Fe and FeSn, at 1.7 and 2.6 times the measured."}, "notes": ["BoltzTraP2 interpolated the bands from 660 irreducible k-points. The sums over the Fermi surface are at 300 K, without spin–orbit coupling. The plasma frequency is Drude's, unscreened. All electrons are taken to have one mean free path λ, which isn't calculated. Correlations that make electrons heavier are left out."], "values": {"plasma_frequency_eV": 2.7, "rms_fermi_velocity_1e5_m_per_s": 4.35, "resistivity_times_mean_free_path_1e-16_ohm_m2": 37.1, "lowest_plasma_frequency_eV": 0.77, "highest_plasma_frequency_eV": 3.26, "resistivity_times_mean_free_path_along_best_axis_1e-16_ohm_m2": 26.2, "resistivity_times_mean_free_path_along_worst_axis_1e-16_ohm_m2": 222}, "structure": {"cell": {"a": 4.34, "c": 10.442}, "sites": [["La", "2g", 0, 0.5, 0.2725], ["Hf", "1a", 0, 0, 0], ["Rh", "1b", 0.5, 0.5, 0], ["Rh", "2g", 0, 0.5, 0.6091], ["As", "1c", 0.5, 0.5, 0.5], ["As", "1d", 0, 0, 0.5], ["As", "2g", 0, 0.5, 0.8517]], "relaxed_in": "r²SCAN", "starting_structure": "a calculated one from the Alexandria database"}, "ground_state": {"method": "r²SCAN", "program": "dft", "energy_above_hull_meV_per_atom": 121, "magnetic_order": "none"}, "notes_on_the_results": {"notes": ["The plasma frequency is 3.26 eV in the ab plane and 0.77 along c, with a root mean square of 2.70. On their own k-mesh, these sums have 0.29 states per eV and atom at the Fermi level.", "The resistivity times λ is 26.2 × 10⁻¹⁶ Ω m² in the ab plane and 222 along c, with a harmonic mean of 37.1."]}, "run_times": {"this_property": ["r²SCAN single point with band energies (10 atoms, 256 k-points, bands at 50 k-points): 38 s on 4 vCPUs (Intel Xeon).", "r²SCAN single point with band energies, 6 runs (10 atoms, 256 k-points): from 24 s (bands at 115 k-points) to 52 s (bands at 660 k-points) on 16 vCPUs (Intel Xeon), summing to 4.1 min.", "BoltzTraP2, band interpolation and Boltzmann transport, 4 runs (10 atoms, 5 bands): from 4 s (50 irreducible k-points) to 6 s (660 irreducible k-points) on 4 vCPUs (AMD EPYC), summing to 18 s.", "Together these used 69 vCPU-minutes."]}}